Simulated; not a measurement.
{"formula": "KIn2NpCl6", "space_group": "R3", "property": "relaxed structure and formation energy", "method": {"name": "r²SCAN+rVV10", "program": "dft", "known_error": "On compounds of Pa to Cm in our tests, with or without rVV10, it missed over 50 measured formation enthalpies by 0.07 to 0.08 eV per atom and 147 volumes by 2.2% on average."}, "notes": ["A learned potential took the relaxation's first steps, and DFT finished it. No distortion of lower symmetry was looked for, except any that an order of spins or orbitals brings, so the crystal may be unstable against one.", "The values with spin–orbit coupling rest on a further run, with no atom moved and the spins started along c. All the others leave it out. With Pa to Cm we haven't tested the coupling's effect on the formation energy against measurement, and it can differ much between functionals and between programs.", "The hull is built from a list of measured and predicted phases of these elements, in the same method. Most of those were relaxed by a learned potential and then loosely by DFT, which in a few left the potential's cell as it was.", "In our tests the cohesive energies of Th to Cm missed by up to 1 eV per atom.", "A label such as In1 counts that element's sites, in the structure's order.", "The formation energy is relative to bcc K, fcc In, α-Np and Cl₂ molecules.", "Our list of phases has no other structure of this formula, so none was compared.", "A partly filled 5f shell has several states in r²SCAN, and a calculation can end in one that is up to 0.1 eV per atom above the lowest, with another gap and another ranking of the magnetic orders.", "The moments on neptunium are the spins alone, without the orbital moment, which opposes the spin and is usually as large or larger. The real moments on neptunium, and their order, may be quite different, or they may vanish.", "Neptunium has no stable isotope, so this crystal is radioactive.", "r²SCAN+rVV10 can choose the wrong magnetic order, or give one to a crystal that really has none."], "caution": "Some of these results are doubtful; see the notes after them.", "structure": {"cell": {"a": 7.919, "c": 17.476}, "sites": [["K", "3a", 0, 0, 0], ["In", "3a", 0, 0, 0.2396], ["In", "3a", 0, 0, 0.7525], ["Np", "3a", 0, 0, 0.5205], ["Cl", "9b", 0.0075, 0.2614, 0.6277], ["Cl", "9b", 0.0752, 0.7442, 0.1152]], "relaxed_in": "r²SCAN+rVV10", "before_relaxation": {"source": "a calculated one from the Alexandria database", "space_group": "R3", "cell": {"a": 7.843, "c": 20.065}, "sites": [["K", "3a", 0, 0, 0], ["In", "3a", 0, 0, 0.2102], ["In", "3a", 0, 0, 0.7131], ["Np", "3a", 0, 0, 0.5079], ["Cl", "9b", 0.0212, 0.2781, 0.5978], ["Cl", "9b", 0.0726, 0.73, 0.1042]]}}, "values": {"formation_energy_eV_per_atom": -1.812, "energy_above_hull_meV_per_atom": 80, "cohesive_energy_eV_per_atom": 3.71, "band_gap_eV": 1.91, "gap_is_direct": false, "least_direct_gap_eV": 1.92, "density_g_per_cm3": 3.77, "volume_Å3_per_atom": 31.64, "magnetic_order": "ferromagnetic", "kind_of_order_is_decided_in_this_method": false, "net_moment_μB_per_formula_unit": 4.0, "formation_energy_with_spin_orbit_eV_per_atom": -1.786, "band_gap_with_spin_orbit_eV": 1.83, "dimensions_of_bonding": 3, "is_polar": true, "nearest_neighbours_Å": {"Np–Cl": 2.72, "In–Cl": 2.99, "K–Cl": 3.02}, "neighbours": {"K": "6 Cl (3 at 3.02 and 3 at 3.12 Å)", "In1": "6 Cl (3 at 3.17 and 3 at 3.22 Å)", "In2": "6 Cl (3 at 2.99 and 3 at 3.28 Å)", "Np": "6 Cl (3 at 2.72 and 3 at 2.77 Å) [NpCl₆ octahedron, angles 79 to 100°]", "Cl1": "1 Np at 2.77 Å, 2 In at 2.99 and 3.17 Å and 1 K at 3.02 Å", "Cl2": "1 Np at 2.72 Å, 1 K at 3.12 Å and 2 In at 3.22 and 3.28 Å"}, "lowest_mixture_of_other_formulas": [{"formula": "KInCl3", "space_group": "P-3", "share_of_atoms": 0.5, "formation_energy_eV_per_atom": -1.758, "structure_is_by_analogy": true}, {"formula": "NpCl3", "space_group": "P6_3/m", "share_of_atoms": 0.4, "formation_energy_eV_per_atom": -2.533, "structure_is_from": "the Materials Project"}, {"formula": "In", "share_of_atoms": 0.1}], "energy_above_that_mixture_meV_per_atom": 80}, "notes_on_the_results": {"notes": ["The crystal's relaxation moved far from the starting structure.", "Through its 6 Cl, In1 shares edges with 3 Np, and corners with 6 In (In–Cl–In 109 to 128°). Through its 6 Cl, In2 shares a face with 1 Np, and corners with 6 In (In–Cl–In 109 to 128°) and 3 Np. Through its 6 Cl, Np shares a face with 1 In, edges with 3 In, and corners with 3 In. That count leaves out K.", "The magnetic order is undecided, since the lowest states are too close to rank with confidence. The spins lie 7.4 Å or more apart and hardly couple, so they would be paramagnetic at all but the lowest temperatures.", "The band gap is indirect, from the zone-boundary point k = (0, 0, 1.5) to the zone-boundary point k = (0.5, 0, 0.5). Both edges of the gap belong to the majority spin. The least direct gap within one spin lies at the zone-boundary point k = (0.5, 0, 0.5). r²SCAN puts the filled 5f levels of neptunium too high and the empty ones too low, so the real gap may be much wider than r²SCAN's, as it was by 1.5 to 2 eV in our tests of three dioxides. Here k is in the reciprocal axes of the conventional cell."]}, "run_times": {"relaxation_and_ground_state": ["The learned potential PET-OMat, first guess at the structure, which DFT may not use (10 atoms): 9 s on 4 vCPUs (AMD EPYC).", "r²SCAN+rVV10 single point, 5 runs (spin-polarised): from 43 s (10 atoms, 3×3×3 k-mesh, light settings) to 4.1 min (10 atoms, 3×3×3 k-mesh) on 4 vCPUs (Intel Xeon), summing to 9.6 min.", "r²SCAN+rVV10 single point, 5 runs (20 atoms, spin-polarised, light settings): from 30 s (16 k-points) to 62 s (32 k-points) on 16 vCPUs, summing to 3.5 min.", "r²SCAN+rVV10 relaxation, 5 runs (spin-polarised): from 47 s (10 atoms, 3×3×3 k-mesh, 2 steps) to 7.1 min (10 atoms, 3×3×3 k-mesh, 16 steps) on 16 vCPUs, summing to 13 min.", "r²SCAN+rVV10 single point with band energies, 2 runs (10 atoms, 6×6×6 k-mesh, spin-polarised): 37 s (bands at 49 k-points) and 2.1 min (bands at 46 k-points) on 16 vCPUs.", "r²SCAN+rVV10 single point with band energies (10 atoms, 3×3×3 k-mesh, bands at 13 k-points, spin-polarised): 2.1 min on 4 vCPUs (Intel Xeon).", "r²SCAN+rVV10+SOC single point with band energies (10 atoms, 3×3×3 k-mesh, bands at 13 k-points): 47 s on 16 vCPUs (AMD EPYC).", "Together these used 6.2 vCPU-hours."]}}